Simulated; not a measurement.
{"formula": "Ga3O3N", "space_group": "P1", "property": "Bader charges", "method": {"name": "r²SCAN, with Bader's analysis of the density", "program": "our DFT code", "known_error": "In our tests on over 100 crystals, our DFT code's and VASP's mean charges of an element differed by 0.01 e in the median, and by about 0.3 e at most, in perchlorates, where our DFT code's match a calculation with all the electrons."}, "notes": ["Sites are numbered by element in the order of the structure's list, and are given only where an element's atoms differ by 0.05 e or more.", "A Bader charge is not an oxidation state: in a salt it's usually smaller, and in an alloy it also counts how the atoms share the space.", "Our own script averages the atoms' charges, and gives any maximum of the density on a bond between two like atoms of a non-metal or metalloid to those atoms.", "The remaining notes are on the crystal's structure and ground state.", "The gap in r²SCAN is typically 20 to 30% too narrow, by our tests."], "caution": "The crystal's structure or ground state is in some doubt; see the notes after the results.", "values": {"mean_charges_e": {"Ga": 1.88, "O": -1.33, "N": -1.65}, "charges_of_unlike_sites_e": {"Ga1": 1.87, "Ga2": 1.81, "Ga3": 1.88, "Ga4": 1.86, "Ga5": 1.96, "Ga6": 1.96, "Ga7": 1.88, "Ga8": 1.87, "Ga9": 1.88, "Ga10": 1.88, "Ga11": 1.88, "Ga12": 1.82}, "mean_basin_volumes_Å3": {"Ga": 9.1, "O": 15.0, "N": 17.8}}, "structure": {"cell": {"a": 6.086, "b": 8.268, "c": 8.33, "alpha": 60.58, "beta": 89.37, "gamma": 89.23}, "sites": [["Ga", "1a", 0, 0, 0], ["Ga", "1a", 0.0007, 0.3965, 0.9453], ["Ga", "1a", 0.006, 0.3357, 0.5935], ["Ga", "1a", 0.2069, 0.1692, 0.3393], ["Ga", "1a", 0.2132, 0.7488, 0.4132], ["Ga", "1a", 0.2177, 0.8167, 0.7653], ["Ga", "1a", 0.5166, 0.4741, 0.014], ["Ga", "1a", 0.5167, 0.8295, 0.0805], ["Ga", "1a", 0.5187, 0.4128, 0.4288], ["Ga", "1a", 0.7122, 0.6528, 0.5982], ["Ga", "1a", 0.7166, 0.0004, 0.6754], ["Ga", "1a", 0.7242, 0.0773, 0.2539], ["O", "1a", 0.0876, 0.2446, 0.8383], ["O", "1a", 0.2201, 0.908, 0.5117], ["O", "1a", 0.2359, 0.8672, 0.1587], ["O", "1a", 0.2419, 0.5614, 0.892], ["O", "1a", 0.2455, 0.2926, 0.4758], ["O", "1a", 0.4704, 0.6069, 0.4878], ["O", "1a", 0.4711, 0.8939, 0.8303], ["O", "1a", 0.4717, 0.2292, 0.2072], ["O", "1a", 0.5277, 0.5728, 0.1744], ["O", "1a", 0.7101, 0.9081, 0.5112], ["O", "1a", 0.9759, 0.5947, 0.5077], ["O", "1a", 0.9768, 0.9146, 0.8228], ["N", "1a", 0.7372, 0.9465, 0.1254], ["N", "1a", 0.7401, 0.2538, 0.5609], ["N", "1a", 0.74, 0.5252, 0.8482], ["N", "1a", 0.9729, 0.2228, 0.1914]], "relaxed_in": "r²SCAN", "starting_structure": "a calculated one from the Alexandria database"}, "ground_state": {"method": "r²SCAN", "program": "our DFT code", "energy_above_hull_meV_per_atom": 82, "magnetic_order": "none"}, "notes_on_the_results": {"notes": ["The remaining notes are on the crystal's structure and ground state.", "Another structure of this formula, one from the Materials Project in space group R-3m, lies 33 meV per atom below the crystal."]}, "run_times": {"this_property": ["Our DFT code, r²SCAN single point with Bader charges (28 atoms, 120 k-points): 49 s on 16 vCPUs (Intel Xeon)."]}}